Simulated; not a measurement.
{"formula": "CaCeI6", "space_group": "C2/c", "property": "electric field gradients and quadrupole couplings", "method": {"name": "r²SCAN+rVV10", "program": "dft", "known_error": "In our tests on 74 crystals, 83 quadrupole couplings of various elements lay typically 10% from the measured ones, and within 25% four times in five, though small ones can be far off."}, "notes": ["The gradients are for atoms at rest. Vzz is the tensor's principal value of largest size. A coupling is the size of eQVzz/h, for the isotope's tabulated quadrupole moment Q (Stone, IAEA, INDC(NDS)-0833, 2021). A site's number counts its element's sites in the structure's order.", "Spin–orbit coupling is left out, which can move the gradients at and beside Ce and I. In our tests it moved some heavy elements' by next to nothing, and Bi's in Bi₂Se₃ by over half.", "The remaining notes are on the crystal's structure and ground state.", "r²SCAN leaves the 4f electron of trivalent Ce at the Fermi level, which can make an insulator a metal. A partly filled 4f shell has several states in r²SCAN, and a calculation can end in one that is up to 0.1 eV per atom above the lowest."], "caution": "The crystal's structure or ground state is in some doubt; see the notes after the results.", "values": {"sites": {"Ca": {"Vzz_1e21_V_per_m2": 0.172, "asymmetry": 0.74, "isotope": "43Ca", "quadrupole_coupling_size_MHz": 0.17, "highest_NQR_line_MHz": 0.034}, "Ce": {"Vzz_1e21_V_per_m2": 0.47, "asymmetry": 0.08}, "I1": {"Vzz_1e21_V_per_m2": -11.9, "asymmetry": 0.63, "Vzz_axis": "at 89° to its shortest bond (to Ce)", "isotope": "127I", "quadrupole_coupling_size_MHz": 197, "highest_NQR_line_MHz": 55.4}, "I2": {"Vzz_1e21_V_per_m2": -11.8, "asymmetry": 0.65, "Vzz_axis": "at 89° to its shortest bond (to Ce)", "isotope": "127I", "quadrupole_coupling_size_MHz": 197, "highest_NQR_line_MHz": 55.1}, "I3": {"Vzz_1e21_V_per_m2": -11.7, "asymmetry": 0.69, "Vzz_axis": "at 89° to its shortest bond (to Ce)", "isotope": "127I", "quadrupole_coupling_size_MHz": 195, "highest_NQR_line_MHz": 54.3}}}, "structure": {"cell": {"a": 7.595, "b": 13.139, "c": 14.147, "beta": 100.29}, "sites": [["Ca", "4e", 0, 0.0832, 0.25], ["Ce", "4e", 0, 0.4164, 0.25], ["I", "8f", 0.1182, 0.2545, 0.1224], ["I", "8f", 0.12, 0.4207, 0.625], ["I", "8f", 0.1337, 0.0834, 0.6232]], "relaxed_in": "r²SCAN+rVV10", "starting_structure": "a guess, made by putting other elements into another crystal's structure, and relaxing or resizing it with learned potentials"}, "ground_state": {"method": "r²SCAN+rVV10", "program": "dft", "energy_above_hull_meV_per_atom": 44, "magnetic_order": "none"}, "notes_on_the_results": {"notes": ["By Löwdin's projections, I1's p orbital along the axis of Vzz holds 1.82 electrons, and the two across it 1.72 each on average; I2's p orbital along the axis of Vzz holds 1.82 electrons, and the two across it 1.72 each on average; I3's p orbital along the axis of Vzz holds 1.82 electrons, and the two across it 1.72 each on average. These counts move charge from anions to cations, so they compare only between sites with like neighbours, and to about 0.03 electron. In our tests an imbalance of under 0.2 electron followed the gradient poorly.", "The remaining notes are on the crystal's structure and ground state.", "At its size, the gap in r²SCAN+rVV10 is typically 20 to 40% too narrow, by our tests, and can be under half the real one.", "Its Ce comes out tetravalent, with no moment, which is doubtful in a compound without N, O, F or Cl: in our tests Ce was trivalent in all 30 such compounds that had a gap and a measured structure, though most of their formulas ask for that. So the real crystal, if it exists, may have moments on Ce, and then a narrower gap or none, whatever the method's usual error."]}, "run_times": {"this_property": ["r²SCAN+rVV10 single point with electric field gradients (16 atoms, 60 k-points): 87 s on 16 vCPUs (Intel Xeon).", "r²SCAN+rVV10 single point (16 atoms, 60 k-points): 78 s on 16 vCPUs (Intel Xeon).", "Together these used 44 vCPU-minutes."]}}